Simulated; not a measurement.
{"formula": "Sc2Co2In", "space_group": "Immm", "property": "orbital make-up of the electronic states", "method": {"name": "r²SCAN, with Löwdin's projections of the states", "program": "our DFT code", "known_error": "In our tests on 61 crystals, our DFT code and VASP agreed within 0.05 eV on a centre and 1 point on a share nine times in ten, but another choice of orbitals often changes a share by 10 to 60% of itself, and typically moves a centre by 0.1 eV, or by 0.3 for an early metal's d and 0.7 for a metal's p."}, "notes": ["Our DFT code projects the states on free atoms' orbitals, made orthogonal by Löwdin's method, and our own script averages over energy, so counts and shares are approximate.", "A shell's centre is the mean energy of the middle 80% of its filled states, over all its element's atoms, and its marks are the means around their 10% and 90% points. Its count includes its share of the bonds, so a formally empty shell has one too.", "Energies are from the Fermi level, and states are counted down to −12 eV, or −17 for Sc 3d, In 5s and In 5p. A shell may have gaps between its marks, so its centre is a mean and needn't be a level. Weight in a distant band can pull a mark far out, and the centre too.", "Densities of states are of both spins, and are converged to about 5%, except beside narrow peaks and in dips. Those at the Fermi level are averaged over about 0.1 eV, so beside a steep edge they take in its tail.", "The rest of the states lies in shells that aren't named, such as most elements' outer s, or in no orbital, as between the atoms. Most metals' empty p shells aren't projected on, so their neighbours' counts and shares take in part of that weight.", "The d shell of Sc is wide enough to take in part of the neighbours' states, so its weight in the filled states and at the Fermi level can be too high.", "These states are calculated without spin–orbit coupling, which would split In 5p.", "The remaining notes are on the crystal's structure and ground state.", "r²SCAN puts the magnetic metals Cr, Fe and Co too low in energy beside many of their compounds, so one that has been made can seem unstable, most of all where that element is among its competing phases.", "r²SCAN can give a metal moments that are too large, or that the real one lacks, and can choose the wrong order."], "caution": "The crystal's structure or ground state is in some doubt; see the notes after the results.", "structure": {"cell": {"a": 4.279, "b": 5.349, "c": 7.482}, "sites": [["Sc", "4i", 0, 0, 0.2929], ["Co", "4g", 0, 0.2934, 0], ["In", "2b", 0, 0.5, 0.5]], "relaxed_in": "r²SCAN", "starting_structure": "a calculated one from the Alexandria database"}, "values": {"filled_shells": {"Sc 3d": {"electrons_per_atom": 1.9, "centre_eV": -1.76, "lower_mark_eV": -4.2, "upper_mark_eV": -0.4}, "Co 3d": {"electrons_per_atom": 7.9, "centre_eV": -1.77, "lower_mark_eV": -3.1, "upper_mark_eV": -0.7}, "In 5s": {"electrons_per_atom": 1.3, "centre_eV": -6.36, "lower_mark_eV": -7.7, "upper_mark_eV": -2.8}, "In 5p": {"electrons_per_atom": 2.7, "centre_eV": -2.69, "lower_mark_eV": -4.7, "upper_mark_eV": -0.6}}, "states_at_the_fermi_level_per_eV_per_atom": 0.64, "mean_states_per_eV_per_atom_in_ranges_from_the_fermi_level": {"−1.5 to 0 eV": 1.22, "−0.3 to 0 eV": 0.66, "0 to 0.3 eV": 0.56, "0 to 1.5 eV": 0.81}, "shares_at_the_fermi_level_percent": {"Co 3d": 37, "Sc 3d": 35, "In 5p": 14, "In 5s": 1, "the rest": 12}, "states_at_the_fermi_level_per_eV_per_atom_of_its_element": {"Sc 3d": 0.57, "Co 3d": 0.59, "In 5s": 0.025, "In 5p": 0.46}}, "ground_state": {"method": "r²SCAN", "program": "our DFT code", "energy_above_hull_meV_per_atom": 106, "magnetic_order": "antiferromagnetic"}, "notes_on_the_results": {"notes": ["Within 1.5 eV of the Fermi level the density of states, per eV and atom and averaged over about 0.1 eV, is highest (1.77) at −1.05 eV. Within 1.5 eV of the Fermi level it is lowest (0.45) at +0.65 eV.", "The remaining notes are on the crystal's structure and ground state.", "Another structure of this formula, one built by analogy with a form of Sc₂Ni₂In, in space group P4/mbm, lies 9 meV per atom below the crystal."]}, "run_times": {"this_property": ["Our DFT code, r²SCAN single point with density of states (10 atoms, 280 k-points, 1,620-point k-mesh for the density of states, spin-polarised): 58 s on 16 vCPUs (Intel Xeon)."]}}